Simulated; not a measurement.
{"formula": "Ca11Bi10", "space_group": "I4/mmm", "property": "electric field gradients and quadrupole couplings", "method": {"name": "r²SCAN+rVV10", "program": "dft", "known_error": "These runs use's own PAW data, which differ from the ground state's."}, "notes": ["Spin–orbit coupling is left out, which can move the gradients at and beside Bi. In our tests it moved some heavy elements' by next to nothing, and Bi's in Bi₂Se₃ by over half."], "caution": "Some of these results are doubtful; see the notes after them.", "structure": {"cell": {"a": 12.224, "c": 17.661}, "sites": [["Ca", "4e", 0, 0, 0.3354], ["Ca", "8h", 0.1618, 0.1618, 0], ["Ca", "16n", 0, 0.251, 0.1902], ["Ca", "16n", 0, 0.3414, 0.3968], ["Bi", "4d", 0, 0.5, 0.25], ["Bi", "4e", 0, 0, 0.1282], ["Bi", "8h", 0.3699, 0.3699, 0], ["Bi", "8i", 0.3473, 0, 0], ["Bi", "16m", 0.2046, 0.2046, 0.3269]], "relaxed_in": "r²SCAN+rVV10", "starting_structure": "a calculated one from the Materials Project"}, "values": {"sites": {"Ca1": {"Vzz_1e21_V_per_m2": 0.06, "asymmetry": 0.0, "isotope": "43Ca", "quadrupole_coupling_size_MHz": 0.055, "highest_NQR_line_MHz": 0.012}, "Ca2": {"Vzz_1e21_V_per_m2": -5.1, "asymmetry": 0.12, "isotope": "43Ca", "quadrupole_coupling_size_MHz": 5.03, "highest_NQR_line_MHz": 1.08}, "Ca3": {"Vzz_1e21_V_per_m2": -2.29, "asymmetry": 0.46, "isotope": "43Ca", "quadrupole_coupling_size_MHz": 2.26, "highest_NQR_line_MHz": 0.474}, "Ca4": {"Vzz_1e21_V_per_m2": 1.08, "asymmetry": 0.42, "isotope": "43Ca", "quadrupole_coupling_size_MHz": 1.07, "highest_NQR_line_MHz": 0.224}, "Bi1": {"Vzz_1e21_V_per_m2": 6.35, "asymmetry": 0.0, "Vzz_axis": "along c", "isotope": "209Bi", "quadrupole_coupling_size_MHz": 64.8, "highest_NQR_line_MHz": 10.8}, "Bi2": {"Vzz_1e21_V_per_m2": 11.9, "asymmetry": 0.0, "Vzz_axis": "along c", "isotope": "209Bi", "quadrupole_coupling_size_MHz": 122, "highest_NQR_line_MHz": 20.3}, "Bi3": {"Vzz_1e21_V_per_m2": 10.2, "asymmetry": 0.01, "Vzz_axis": "at right angles to c", "isotope": "209Bi", "quadrupole_coupling_size_MHz": 104, "highest_NQR_line_MHz": 17.3}, "Bi4": {"Vzz_1e21_V_per_m2": -21.7, "asymmetry": 0.92, "Vzz_axis": "at right angles to c", "isotope": "209Bi", "quadrupole_coupling_size_MHz": 221, "highest_NQR_line_MHz": 34.2}, "Bi5": {"Vzz_1e21_V_per_m2": 80.4, "asymmetry": 0.51, "Vzz_axis": "towards a neighbouring Bi", "isotope": "209Bi", "quadrupole_coupling_size_MHz": 821, "highest_NQR_line_MHz": 134}}}, "ground_state": {"method": "r²SCAN+rVV10", "program": "dft", "energy_above_hull_meV_per_atom": 0, "magnetic_order": "none"}, "notes_on_the_results": {"notes": ["The gradients are for atoms at rest. Vzz is the tensor's principal value of largest size. A coupling is the size of eQVzz/h, for the isotope's tabulated quadrupole moment Q (Stone, IAEA, INDC(NDS)-0833, 2021, and for Bi arXiv:2503.19488). A site's number counts its element's sites in the structure's order.", "At Bi3, a coarser mesh of k-points changes the gradient by 21%.", "By Löwdin's projections in the DFT code, Bi2's p orbital along the axis of Vzz holds 1.39 electrons, and the two across it 1.43 each on average; Bi4's p orbital along the axis of Vzz holds 1.40 electrons, and the two across it 1.39 each on average; Bi5's p orbital along the axis of Vzz holds 0.98 electrons, and the two across it 1.45 each on average. These counts move charge from anions to cations, so they compare only between sites with like neighbours, and to about 0.03 electron. In our tests such counts followed large changes of a gradient, but not always those of about 10%.", "At Ca1, Ca2, Ca3 and Ca4, a coarser mesh of k-points may change the gradient by up to a quarter, or by 0.04 × 10²¹ V/m² where it is small.", "Where the asymmetry is near 1, Vzz's sign and axis say little.", "The remaining notes are on the crystal's structure and ground state.", "Spin–orbit coupling takes the ground state's density of states at the Fermi level from 0.26 to 0.18 per eV per atom."]}, "run_times": {"this_property": ["r²SCAN+rVV10 single point with electric field gradients (42 atoms, 75 k-points): 1.7 min on 4 vCPUs (Intel Xeon).", "r²SCAN+rVV10 single point with electric field gradients on a coarser k-mesh as a check (42 atoms, 3×3×3 k-mesh): 78 s on 4 vCPUs (Intel Xeon).", "r²SCAN+rVV10 single point (42 atoms, 75 k-points): 73 s on 16 vCPUs (AMD EPYC).", "Together these used 32 vCPU-minutes."]}}